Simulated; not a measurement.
{"formula": "Ba2RhBiN", "space_group": "P4/mmm", "property": "optical response and colour of a metal", "method": {"name": "r²SCAN+rVV10", "program": "dft", "known_error": "In our tests on 21 metals, its reflectance near 633 nm missed the measured one by 4 percentage points in the median, but by 19 to 28 in copper, TiN and AuAl₂, and in an earlier test by 38 in VN."}, "notes": ["The spectrum is that of independent particles, without local fields or spin–orbit coupling. The free electrons' damping isn't calculated, but taken as 0.1 eV. The transitions between bands are smeared by 0.1 eV, and their lifetimes, which would smooth peaks and dips, are left out.", "The lowest plasmon is taken as the first energy at which ε₁ rises through zero with an ε₂ under 2, or under 5 if that zero is sharp. The strongest peak of energy loss can lie far higher."], "caution": "Some of these results are doubtful; see the notes after them.", "structure": {"cell": {"a": 6.082, "c": 3.732}, "sites": [["Ba", "2e", 0, 0.5, 0.5], ["Rh", "1a", 0, 0, 0], ["Bi", "1c", 0.5, 0.5, 0], ["N", "1b", 0, 0, 0.5]], "relaxed_in": "r²SCAN+rVV10", "starting_structure": "a calculated one from the Alexandria database"}, "values": {"unscreened_plasma_energy_of_free_electrons_eV": 4.14, "least_unscreened_plasma_energy_over_polarisations_eV": 1.84, "polarisation_of_plasmon_and_onset": "along c", "lowest_plasmon_eV": 6.97, "interband_onset_eV": null, "reflectance_percent": {"450 nm": 37, "550 nm": 46, "633 nm": 46, "650 nm": 46}, "permittivity_at_633_nm": {"ε1": 2.3, "ε2": 5.1}, "dip_in_reflectance": {"wavelength_nm": 470, "reflectance_percent": 36}, "interband_ε2": {"0.5 eV": 25, "0.75 eV": 15, "1 eV": 14, "1.25 eV": 7.5, "1.5 eV": 6.0, "2 eV": 5.0, "3 eV": 9.3, "5 eV": 6.2}, "colour_CIELAB": {"L*": 73, "a*": -2, "b*": 8, "C*": 8}, "sunlight_absorbed_by_an_opaque_piece_percent": 53, "daylight_through_a_10_nm_film_percent": 47, "width_of_hyperbolic_range_eV": 1.11, "absorption_of_a_small_sphere_in_water_um2_per_um3": {"400 to 700 nm": 21, "700 to 1350 nm": 5.1}, "mean_interband_ε2_from_800_to_2500_nm": 12}, "ground_state": {"method": "r²SCAN+rVV10", "program": "dft", "energy_above_hull_meV_per_atom": 77, "magnetic_order": "none"}, "notes_on_the_results": {"notes": ["A reflectance is a flat surface's at normal incidence, and the colour is that of its mirror reflection in daylight. They and ε are means over polarisations. The film is free-standing, and the sunlight is AM1.5G. The sphere is far smaller than the wavelength, and a value for a range is a mean over photon energy. The dip is the lowest clear local minimum from 390 to 750 nm, and its place is only rough.", "The crystal is so anisotropic that the film is calculated from the whole tensor of ε, and not from its mean. The film's value is the daylight that passes through flat grains which are much wider than the wavelength, averaged over all their orientations, for unpolarised light that falls face on. A single crystal 10 nm thick would pass 37 to 55%, depending on its orientation. A film whose grains are far smaller than its thickness would pass 47%, by Bruggeman's effective medium. We haven't tested either model of the grains against a measured film, and grains of a size between them can give a value outside both.", "The free electrons' plasma energy is 4.14 eV (1.8 across c and 6.7 along c). The plasmon is given for light polarised along c, where the crystal conducts best. That polarisation's ε₁ first rises through zero at 3.58 eV, but with an ε₂ of 4.2 that is too damped to count as a plasmon. With such a loss a zero counts only if its width is under a fifth of its energy, and this one's width is 2.31 eV. The lowest zero that is sharp, or has little loss, is the plasmon at 6.97 eV. By axis, the lowest plasmons are: none under 8 eV (a zero at 0.51 eV is too damped) across c and 6.97 eV (a zero at 3.58 eV is too damped) along c.", "Up to 8 eV, the mean ε₂ of the transitions between bands has a local peak of 11 at 3.2 eV. For light polarised along c, the ε₂ of the transitions between bands is already over 1 at 0.3 eV, the lowest energy that is looked at, so no onset is given. A clear window, in which it stays under 1 just above the plasmon, is looked for only where the plasmon lies under 5 eV.", "At 633 nm, by axis, ε is 8.2 + 5.6i across c and −9.6 + 4.2i along c. Depending on the polarisation, it reflects 29% across c and 79% along c, a contrast of 51 points by the unrounded values.", "Between 0.5 and 5 eV, a small sphere of it in water absorbs with its most prominent peak at 2.41 eV, where its cross-section for each volume is 33 μm² per μm³ and ε is −3.6 + 3.1i for the polarisation that absorbs most. By 5 eV that cross-section has risen further, to 63. The sphere's plasmon needs ε₁ near −3.5 and a small ε₂.", "From 1.32 eV to 2.43 eV the crystal is hyperbolic: ε₁ is negative for one polarisation and positive for another, and in both larger in size than ε₂. The loss matters least at 2.20 eV, where ε is 9.9 + 6.0i across c and −6.8 + 3.2i along c. Its lower end is set by the positive ε₁, and just beyond it ε is 6.6 + 6.7i across c. Its upper end is set by the negative ε₁, and just beyond it ε is −3.2 + 3.2i along c.", "Its free electrons move almost only along one direction. Such a metal often opens a gap by a Peierls distortion, which needs a larger cell or less symmetry than the relaxation allows."]}, "run_times": {"this_property": ["r²SCAN+rVV10 single point with independent-particle optics (5 atoms, 400 k-points, 200-point k-mesh for the optics, 84 bands, k·p interpolation between the k-points): 59 s on 4 vCPUs (AMD EPYC)."]}}